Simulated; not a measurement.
{"formula": "MnCuAu4", "space_group": "C2/m", "property": "magnetocrystalline anisotropy and orbital moments", "method": {"name": "r²SCAN with spin–orbit coupling, in the projected form, by second variation, summed by tetrahedra", "program": "dft", "known_error": "On 20 ferromagnetic metals in our tests, given their measured structures and orders, it had the measured easy direction for 16 and the anisotropy constant within a factor of two for 10, but another order can reverse its sign. r²SCAN has no unique form for spins that can tilt. On 60 random magnets with small cells, in the DFT code but with smearing, older PAW data and coarser k-meshes, the spin–orbit part in its multicollinear form, which we trust less, differed from the projected form's by a median of 21%, and had the other sign for 6. In the projected form, second variation came within 10% of self-consistent runs for 56 of the 58 of those that had both."}, "notes": ["With so heavy an element, second variation can be a third off a self-consistent result.", "The anisotropy is for 0 K, and includes the dipolar energy. We haven't tested the orbital moments against measurements.", "An element's sites are numbered as they come in the structure.", "The remaining notes are on the crystal's structure and ground state.", "r²SCAN can give a metal moments that are too large, or that the real one lacks, and can choose the wrong order."], "structure": {"cell": {"a": 9.504, "b": 3.647, "c": 5.896, "beta": 107.75}, "sites": [["Mn", "2a", 0, 0, 0], ["Cu", "2c", 0, 0, 0.5], ["Au", "4i", 0.3391, 0, 0.1736], ["Au", "4i", 0.3462, 0, 0.6668]], "relaxed_in": "r²SCAN", "starting_structure": "a calculated one from the Alexandria database"}, "values": {"anisotropy_constant_MJ_per_m3": 0.83, "anisotropy_energy_meV_per_magnetic_atom": 0.5, "easy_axis": "[0.18 0 1]", "hard_axis": "[1 0 0.03]", "direction_is_clear_of_the_k_point_error": true, "orbital_moments_μB": {"spins along [0.18 0 1]": {"Mn": -0.009, "Au1": 0.014, "Au2": 0.012}, "spins along b": {"Mn": -0.002, "Au1": 0.014, "Au2": 0.012}}}, "ground_state": {"method": "r²SCAN", "program": "dft", "energy_above_hull_meV_per_atom": 25, "magnetic_order": "antiferromagnetic"}, "notes_on_the_results": {"notes": ["In the calculated order, spins are parallel out to 5.09 Å, and opposed in all of the Mn–Mn pairs at 5.90 Å and in all at 6.60 Å. The real crystal's pattern can be another.", "Spin–orbit coupling is added to the collinear state by second variation. In r²SCAN the spin moments within atomic spheres are Mn ±4.21, Au1 ±0.04, Au2 ±0.03 μB.", "The easiest direction is [0.18 0 1]. Spins along b cost 0.50 meV per magnetic atom more, and along [1 0 0.03], the hardest, 0.81. The barrier between the first two is K = 0.83 MJ/m³, to within about 0.05 from the k-points and how they are summed.", "In meV per magnetic atom, the energy along b less that along [0.18 0 1] is made of +0.60 from spin–orbit coupling in second variation with smearing, +0.02 from removing the smearing and −0.11 from the dipolar fields between the atoms (without a sample's shape). Half the change in each element's spin–orbit energy is Mn +0.01, Cu −0.06, Au +0.61. That splits what two elements cause together equally between them, and would add up to the first part if second order were exact.", "Orbital moments are means over a site's atoms, projected on orthogonalised (Löwdin) atomic orbitals, in second variation, and positive where parallel to the atom's spin.", "The dipolar part is summed over the spin density of the run without spin–orbit coupling. It leaves out each atom's field on itself, taking an atom to be all the points that lie nearest to it.", "In its projected form, r²SCAN sees the spin density only along the direction that is being tested, so a tilt of the spins away from that direction has no exchange field.", "The finest k-mesh has 6,075 points. The directions' energies are summed on it by tetrahedra, which have no smearing but converge more slowly with the k-mesh. The density, the spin and orbital moments and the elements' shares have a Gaussian smearing of 0.1 eV. The PAW data and the cutoff, of 528 eV, are the defaults of the DFT code."]}, "run_times": {"this_property": ["r²SCAN single point (12 atoms, 225 k-points, spin-polarised): 31 s on 8 vCPUs (Intel Xeon).", "NumPy and SciPy, dipolar sum over the spin density: 7 s on 8 vCPUs (Intel Xeon).", "r²SCAN single point with force-theorem magnetic anisotropy, continued from the converged state, 2 runs (12 atoms, 225 k-points, spin-polarised): 6.3 min (1,800-point k-mesh for the non-self-consistent bands) and 20 min (6,075-point k-mesh for the non-self-consistent bands) on 8 vCPUs (Intel Xeon).", "Together these used 3.6 vCPU-hours."]}}